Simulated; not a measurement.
{"formula": "Sr2BN2F", "space_group": "Pnma", "property": "point defect", "of": {"defect": "N on B's site"}, "method": {"name": "HSE06 supercell at one k-point, with the atoms held where r²SCAN left them after a search in PBEsol, and corrected for its size", "program": "VASP 6.6.1, with our DFT code for the band gap and the permittivities, and pydefect 0.10.1 for the correction", "known_error": "This sort of defect wasn't checked systematically, but donors' levels deeper than 0.1 eV were 0.3 eV from measured ones on average, and anion vacancies' 0.5 eV."}, "notes": ["Charges from +2 to −2 were calculated, in a supercell of 72 atoms whose images lie 9.9 Å apart. There, at one mean-value k-point, away from Γ, VASP relaxed 19 defect structures with PBEsol, and then, with r²SCAN, the best at each charge that the defect held. A relaxation stops, often at its first step in the second functional, once it is predicted to gain under 4 meV more in the first or 8 meV in the second, and that gain is counted. One that runs out of steps may have up to 50 meV left. The size correction (after Kumagai and Oba) uses a static permittivity of 9.4 to 10.4 by axis.", "Only the nearest neighbours are listed, so longer bonds may be left out.", "The remaining notes are on the crystal's structure and ground state.", "The gap in r²SCAN is typically 20 to 30% too narrow, by our tests."], "caution": "Some of these results are doubtful; see the notes after them.", "structure": {"cell": {"a": 9.865, "b": 3.908, "c": 10.197}, "sites": [["Sr", "4c", 0.0262, 0.25, 0.1616], ["Sr", "4c", 0.1767, 0.25, 0.5201], ["B", "4c", 0.2289, 0.25, 0.8276], ["N", "4c", 0.1472, 0.25, 0.9337], ["N", "4c", 0.3173, 0.25, 0.7293], ["F", "4c", 0.4538, 0.25, 0.1005]], "relaxed_in": "r²SCAN", "starting_structure": "a measured one from the Crystallography Open Database"}, "values": {"host_band_gap_eV": 3.74, "stable_charges": [2, 0, -1], "further_charges_may_be_stable": true, "transition_levels": [{"charges": "+2/0", "above_valence_band_eV": 1.31, "below_conduction_band_eV": 2.43}, {"charges": "0/-1", "above_valence_band_eV": 3.26, "below_conduction_band_eV": 0.48}]}, "ground_state": {"method": "r²SCAN", "program": "our DFT code", "energy_above_hull_meV_per_atom": 0, "magnetic_order": "none"}, "notes_on_the_results": {"notes": ["VASP then ran HSE06 on five of the defect's structures and on the perfect cell, with the atoms held. Those are the states that were stable in r²SCAN or might become so, and the hybrid hasn't tested any other charge. The valence-band top is the perfect cell's highest level, moved by r²SCAN's step from its k-point to the true top, and the gap of 3.7 eV is HSE06's by our DFT code.", "As the Fermi level rises through the gap, the defect's charge goes from +2 to 0, then −1. (+2/0) lies 1.31 eV above the valence-band top and 2.43 eV below the conduction-band bottom. It takes more than one electron at once, but there the charge +1 lies 0.04 eV higher, so near that a negative U isn't shown. (0/−1) lies 3.26 eV above the valence-band top and 0.48 eV below the conduction-band bottom.", "Counting from the valence-band top, the study from r²SCAN's energies, in the same gap, has (+2/+1) at 1.24 eV; (+1/0) at 1.25 eV; (0/−1) at 3.15 eV.", "At a charge of +2, it has 2 N at 1.18 Å, where B had 2 N at 1.34 Å. At a charge of 0, it has 2 N at 1.32 Å, where B had 2 N at 1.34 Å, and lies 0.4 Å off the site. At a charge of −1, with one unpaired electron and 75% of the atoms' spin on two N, it has 2 N at 1.41 Å, where B had 2 N at 1.34 Å, and lies 0.5 Å off the site.", "At a charge of +2, HSE06 leaves a force of 0.8 eV/Å, net of any in the perfect cell, on an atom, so that state might gain up to some tenths of an eV by relaxing.", "HSE06 often makes so wide a gap too narrow, by a few tenths of an eV or, in the widest, by over 2 eV, so levels may lie further from one edge or both than is given, and one just inside the true gap may be missed."]}, "run_times": {"this_property": ["Our DFT code, r²SCAN single point (24 atoms, 24 k-points): 14 s on 4 vCPUs (AMD EPYC).", "Our DFT code, HSE06 single point (24 atoms, 12 k-points): 58 s on 16 vCPUs (AMD EPYC).", "Our DFT code, r²SCAN single point with band energies (24 atoms, 48 k-points, bands at 4 k-points): 24 s on 4 vCPUs (AMD EPYC).", "Our DFT code, r²SCAN DFPT Γ-point phonons, permittivity and Born charges with their ground state (24 atoms, 24 k-points, further k-points of its own for the field's response): 51 s on 16 vCPUs (AMD EPYC).", "pydefect, finite-size charge corrections, 22 runs: 2 to 3 s each on 4 vCPUs, summing to 53 s.", "Its runs, timed or not, include those on the perfect crystal, and the semilocal search for the defect's structures."]}}